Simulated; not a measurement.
{"formula": "SrCuTeF", "space_group": "P4/nmm", "property": "point defect", "of": {"defect": "Te vacancy"}, "method": {"name": "r²SCAN supercell at one k-point, searched from several starting structures in PBEsol, corrected for its size, and set against HSE06's band edges", "program": "VASP 6.6.1, with our DFT code for the band edges and the permittivity, and pydefect 0.10.1 for the correction", "known_error": "Seven anion vacancies' levels were 0.6 eV from measured ones on average; formation energies were 0.5 eV off for Schottky and Frenkel pairs, nearly all in halides, and a like calculation of neutral oxygen vacancies was 0.8 eV off."}, "notes": ["Charges from +2 to −4 were calculated, in a supercell of 48 atoms whose images lie 9.5 Å apart. There, at one mean-value k-point, away from Γ, VASP relaxed 18 defect structures with PBEsol, and then, with r²SCAN, the best at each charge that the defect held. A relaxation stops, often at its first step in the second functional, once it is predicted to gain under 4 meV more in the first or 8 meV in the second, and that gain is counted. One that runs out of steps may have up to 50 meV left. The size correction (after Kumagai and Oba) uses a static permittivity of 12.1 to 13.1 by axis.", "F₂ is taken as no richer than at 1000 K and 1 bar, and all else is at 0 K.", "The remaining notes are on the crystal's structure and ground state.", "r²SCAN puts Cu's and Ag's filled d levels too high, so such a compound's gap is typically 0.6 to 1.1 eV too narrow, and can close.", "With spin–orbit coupling a gap in r²SCAN is usually too narrow, so it needn't be nearer the real one than the gap without."], "caution": "Some of these results are doubtful; see the notes after them.", "structure": {"origin_choice": 2, "cell": {"a": 4.24, "c": 9.206}, "sites": [["Sr", "2c", 0.25, 0.25, 0.3542], ["Cu", "2a", 0.75, 0.25, 0], ["Te", "2c", 0.25, 0.25, 0.8262], ["F", "2b", 0.75, 0.25, 0.5]], "relaxed_in": "r²SCAN", "starting_structure": "a calculated one from the Materials Project"}, "values": {"host_band_gap_eV": 2.54, "stable_charges": [2, 0, -1, -2], "further_charges_may_be_stable": true, "transition_levels": [{"charges": "+2/0", "above_valence_band_eV": 0.34, "below_conduction_band_eV": 2.2}, {"charges": "0/-1", "above_valence_band_eV": 1.82, "below_conduction_band_eV": 0.72}, {"charges": "-1/-2", "above_valence_band_eV": 1.97, "below_conduction_band_eV": 0.58}], "formation_energy_with_fermi_level_at_valence_band_top_eV": {"+2": 1.76, "+1": 2.85, "0": 2.45, "-1": 4.27, "-2": 6.24}, "formation_energy_with_fermi_level_in_mid_gap_eV": 2.45, "growth_for_these_energies": {"favours_the_defect": "most", "chemical_potentials_from_elements_at_0_K_eV": {"Te": -0.22}, "in_equilibrium_with": ["the phases into which the crystal would decompose, in its place", "elemental Cu", "solid Cu₇Te₄ from OQMD"]}, "unpaired_electrons": {"+2": 0, "0": 0, "-1": 1, "-2": 0}, "capture_of_a_carrier": {"charge_before": -1, "captures": "hole", "zero_phonon_line_eV": 1.82, "relaxation_energy_eV": 0.53, "mean_phonon_energy_meV": 12, "huang_rhys_factor": 43.8, "classical_barrier_to_nonradiative_capture_eV": 0.79, "emission_peak_if_radiative_eV": 1.29, "emission_width_at_300_K_eV": 0.39}}, "ground_state": {"method": "r²SCAN", "program": "our DFT code", "energy_above_hull_meV_per_atom": 11, "magnetic_order": "none"}, "notes_on_the_results": {"notes": ["Aligned by the mean electrostatic potential, HSE06's valence-band top lies 0.51 eV below r²SCAN's, and its conduction-band bottom 0.20 eV above r²SCAN's, whose gap is 1.84 eV with the supercell's settings. These values leave out spin–orbit coupling, which narrows the ground state's gap by 0.15 eV. Unless it is said below, a deep level stays put while those edges move, so its depth changes by that edge's shift.", "The level (+2/0) takes more than one electron at once (negative U), and there the charge +1 lies 0.74 eV higher.", "At a charge of +2, its 4 nearest Cu (at first 2.66 Å away) move about 0.7 Å outwards. At a charge of 0, its 4 nearest Cu (at first 2.66 Å away) move by 0.2 to 0.7 Å inwards. At a charge of −1, with one unpaired electron and 57% of the atoms' spin on four Cu, one Cu atom nearby moves 1.2 Å towards the site, and then has 3 Cu at 2.43 Å, 1 Te at 2.82 Å and 2 Sr at 3.32 Å, while one other Cu atom moves 1.1 Å towards the site. At a charge of −2, one Cu atom nearby moves 1.4 Å towards the site, and then has 3 Cu at 2.34 to 2.42 Å and 2 Sr at 3.20 Å, while one other Cu atom moves 1.4 Å towards the site. At a charge of −3, with one unpaired electron and 61% of the atoms' spin on four Cu and one Sr, one Cu atom nearby moves 2.7 Å, into the empty site, and then has 3 Cu at 2.34 to 2.38 Å and 4 Sr at 3.13 to 3.27 Å.", "At a charge of −4 it or the atoms near it can rearrange, but the best such structure that was found misses being stable by 0.44 eV where it comes nearest: one Cu atom nearby moves 1.7 Å towards the site, and then has 3 Cu at 2.29 to 2.40 Å, 1 Te at 2.72 Å and 2 Sr at 3.04 to 3.08 Å, while one other Cu atom moves 1.4 Å towards the site.", "These energies put the crystal 11 meV per atom above its competing phases of other formulas, which is within the functional's error, so it is taken as level with them, which narrows the chemical potentials' range or fixes them.", "At a charge of −1 the defect can capture a hole from the valence-band top, which frees 1.82 eV. The atoms then move, by 7.5 amu^½ Å in mass-weighted distance, and give 0.53 eV to phonons, so the emission peaks at 1.29 eV. Of that relaxation, 0.16 eV is the correction for the cell's size, mostly for the ions' polarisation beyond it. The motion and its forces are only those within the cell. By the forces that set off that motion, the phonons' mean energy is 12 meV, and so the Huang–Rhys factor is 44. That makes the band 0.19 eV wide at half its height in the cold, and 0.39 eV at 300 K. The two states' parabolas cross 0.79 eV up, which is the classical barrier to capture without light. Any error in HSE06's gap passes into these energies. Stiff modes rule the phonons' mean energy, so the Huang–Rhys factor is a lower bound. In our tests in GaN, this method's emission peaks were 0.15 to 0.9 eV too low.", "At a charge of −3 the defect has more electrons than its kind usually holds. The extra electrons may be trapped on the host's atoms beside it, and no run shows whether they would be lower if trapped far away.", "A charge more negative than −2 would be unusual for this defect, and isn't counted. Whether a charge more negative than −2 is stable isn't known, since that turns on an energy that this method can't give.", "These numbers aren't settled, and are only for information. With the Fermi level at the valence-band top, the formation energy came out at 8.62 eV at a charge of −3 and 11.61 eV at −4. Counted from the valence-band top, the runs put the level (−2/−3) at 2.39 eV.", "The level (+2/0) lies inside r²SCAN's own valence band, and would leave the gap if it moved with that edge to HSE06's. The charge −1 is stable by only 0.07 eV, which is within this method's error, so it may not be stable at all. At a charge of −3 it has in effect become Cu on Te's site beside a vacancy of Cu. No barrier to that change was calculated, so a plain vacancy may persist, with other levels. Only the nearest neighbours are listed, so longer bonds may be left out. HSE06 often makes so wide a gap too narrow, by a few tenths of an eV or, in the widest, by over 2 eV, so levels may lie further from one edge or both than is given, and one just inside the true gap may be missed. The edges' error also passes into the formation energies of charged states, and of those with a shallow or localised carrier."]}, "run_times": {"this_property": ["Our DFT code, r²SCAN single point (8 atoms, 64 k-points): 6 s on 4 vCPUs (AMD EPYC).", "Our DFT code, HSE06 single point (8 atoms, 64 k-points): 17 s on 16 vCPUs (AMD EPYC).", "Our DFT code, r²SCAN single point with band energies (8 atoms, 128 k-points, bands at 4 k-points): 9 s on 4 vCPUs (AMD EPYC).", "Our DFT code, r²SCAN DFPT Γ-point phonons, permittivity and Born charges with their ground state (8 atoms, 100 k-points, further k-points of its own for the field's response): 28 s on 16 vCPUs (AMD EPYC).", "pydefect, finite-size charge corrections, 22 runs: 2 to 4 s each on 4 vCPUs, summing to 54 s.", "Its runs, timed or not, include those on the perfect crystal, and any on an element, but not those behind its hull of competing phases."]}}